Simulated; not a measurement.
{"formula": "Dy4Te3S4", "space_group": "C2/m", "property": "phonon spectrum", "method": {"name": "harmonic phonons by finite displacements in r²SCAN+rVV10", "program": "Our DFT code for the forces and phonopy 4.13 for the interpolation, with our own scripts for the force constants and sums", "known_error": "In our tests of r²SCAN, 11 of 136 crystals with a measured structure had an imaginary mode, and in 7 crystals whose lowest mode was at 20i to 73i cm⁻¹, VASP's lay within 9 cm⁻¹ of it."}, "notes": ["The LO–TO splitting is from Born charges and ε∞ found by perturbation theory in our DFT code with r²SCAN.", "The zone's boundary is listed only where a wave doubles the cell.", "A negative frequency is an imaginary one.", "Wavevectors q are in the reciprocal axes of the conventional cell. After ≡ comes the shortest equivalent one.", "Our tests of these vibrations against measurement had no crystal with a partly filled 4f shell in the core.", "The values leave out spin–orbit coupling.", "The remaining notes are on the crystal's structure and ground state.", "Dy is calculated as trivalent, with its 4f electrons held in the core, so their moment and levels are left out. Its PAW file is pslibrary's, regenerated with an added f projector that was set by agreement with VASP.", "The gap in r²SCAN+rVV10 is typically 20 to 30% too narrow, by our tests.", "The ground state's values with spin–orbit coupling are our DFT code's without it, plus the changes that VASP finds in r²SCAN, since our DFT code can't add it with our PAW files that hold 4f electrons in the core."], "caution": "Some of these results are doubtful; see the notes after them.", "values": {"has_imaginary_modes": null, "highest_frequency_cm-1": 333, "optical_frequencies_at_gamma_cm-1": [5, 70, 71, 73, 76, 78, 81, 81, 82, 91, 94, 96, 132, 133, 135, 145, 146, 189, 208, 217, 222, 224, 231, 243, 246, 252, 259, 318, 327, 329], "frequencies_at_zone_boundary_cm-1": {"q = (1/2, 1/2, 1/2)": [-6, 43, 48, 58, 68, 69, 70, 70, 73, 76, 83, 84, 88, 90, 101, 127, 129, 135, 136, 150, 189, 219, 225, 237, 239, 244, 247, 262, 265, 287, 287, 319, 329], "q = (1, 0, 0) ≡ (0, 1, 0)": [6, 31, 52, 53, 56, 70, 71, 78, 80, 80, 84, 86, 89, 91, 97, 101, 135, 138, 146, 161, 189, 209, 216, 223, 225, 232, 241, 246, 258, 290, 318, 327, 329], "q = (1, 0, 1/2) ≡ (0, 1, 1/2)": [26, 46, 60, 60, 62, 66, 69, 70, 72, 79, 84, 91, 95, 104, 108, 118, 122, 125, 140, 144, 186, 212, 213, 229, 236, 241, 242, 253, 256, 296, 308, 321, 327], "q = (1/2, 1/2, 0)": [26, 49, 51, 54, 63, 70, 71, 72, 77, 81, 85, 94, 94, 101, 105, 116, 118, 126, 139, 148, 185, 216, 222, 227, 230, 242, 242, 253, 253, 303, 308, 324, 325], "q = (0, 0, 1/2)": [27, 44, 49, 57, 61, 69, 70, 77, 79, 81, 88, 90, 96, 103, 103, 113, 115, 126, 140, 148, 185, 215, 220, 225, 237, 239, 242, 252, 254, 304, 319, 320, 324]}, "dispersion_cm-1": {"(ζ, 0, 0)": {"ζ = 0": [0, 0, 0, 17, 71, 71, 75, 76, 78, 81, 82, 89, 91, 94, 96, 132, 133, 137, 145, 146, 189, 216, 217, 222, 224, 235, 243, 252, 259, 289, 318, 327, 329], "ζ = 1/2*": [26, 48, 51, 56, 63, 69, 70, 77, 77, 80, 82, 92, 93, 102, 111, 113, 119, 122, 142, 145, 185, 217, 222, 228, 229, 240, 244, 252, 253, 302, 309, 324, 325], "ζ = 1": [6, 31, 52, 53, 56, 70, 71, 78, 80, 80, 84, 86, 89, 91, 97, 101, 135, 138, 146, 161, 189, 209, 216, 223, 225, 232, 241, 246, 258, 290, 318, 327, 329]}, "(0, ζ, 0)": {"ζ = 0": [0, 0, 0, 5, 70, 71, 73, 76, 78, 81, 82, 82, 91, 96, 101, 133, 135, 137, 145, 154, 189, 208, 217, 224, 224, 231, 243, 246, 259, 289, 318, 327, 329], "ζ = 1/2*": [6, 19, 29, 47, 62, 69, 70, 72, 79, 80, 82, 86, 90, 94, 100, 117, 135, 138, 145, 159, 189, 209, 216, 223, 225, 231, 242, 246, 259, 290, 318, 327, 329], "ζ = 1": [6, 31, 52, 53, 56, 70, 71, 78, 80, 80, 84, 86, 89, 91, 97, 101, 135, 138, 146, 161, 189, 209, 216, 223, 225, 232, 241, 246, 258, 290, 318, 327, 329]}, "(0, 0, ζ)": {"ζ = 0": [0, 0, 0, 17, 71, 71, 75, 76, 78, 81, 82, 89, 91, 94, 96, 132, 133, 137, 145, 146, 189, 215, 217, 222, 224, 236, 243, 252, 259, 289, 318, 328, 329], "ζ = 1/4*": [22, 26, 29, 47, 70, 71, 72, 75, 78, 81, 82, 89, 89, 97, 99, 122, 129, 132, 142, 147, 187, 215, 218, 221, 234, 237, 243, 249, 258, 295, 318, 325, 327], "ζ = 1/2": [27, 44, 49, 57, 61, 69, 70, 77, 79, 81, 88, 90, 96, 103, 103, 113, 115, 126, 140, 148, 185, 215, 220, 225, 237, 239, 242, 252, 254, 304, 319, 320, 324]}}, "density_of_states": {"bin_width_cm-1": 20, "percent_of_modes": [2, 3, 7, 18, 13, 5, 7, 5, 0, 3, 4, 9, 10, 2, 2, 4, 5], "percent_imaginary": "<0.1"}, "mean_frequency_cm-1": null, "zero_point_energy_meV_per_atom": null, "vibrational_entropy_J_per_K_mol_atoms": null, "isochoric_heat_capacity_J_per_K_mol_atoms": null}, "structure": {"cell": {"a": 6.693, "b": 13.771, "c": 6.68, "beta": 103.2}, "sites": [["Dy", "8j", 0.2394, 0.3394, 0.744], ["Te", "2a", 0, 0, 0], ["Te", "4i", 0.3673, 0, 0.6348], ["S", "4g", 0, 0.2824, 0], ["S", "4h", 0, 0.2113, 0.5]], "relaxed_in": "r²SCAN+rVV10", "starting_structure": "a calculated one from the Materials Project"}, "ground_state": {"method": "r²SCAN+rVV10", "program": "our DFT code", "energy_above_hull_meV_per_atom": 0, "magnetic_order_without_4f_moments": "none"}, "notes_on_the_results": {"notes": ["The force constants are from frozen waves at 6 distinct wavevectors, on a superlattice that is at least 13 Å across. One more wave was calculated, where the interpolation was imaginary.", "It isn't settled whether any mode is imaginary. The lowest calculated mode is 6i cm⁻¹ at q = (1/2, 1/2, 1/2). That mode's stiffness is within the calculation's noise of zero. It has 99% of its kinetic energy on Te. Te moves furthest.", "The optical frequencies at Γ are without the shift of the longitudinal modes, which takes none above the highest.", "The sums over the modes don't count as values, since they need every mode to be real, which is in doubt. With every imaginary mode taken as a real one of the same size, the sums over the zone give a mean frequency of 153 cm⁻¹, a zero-point energy of 28.5 meV per atom, and at 298 K an entropy of 38.6 and a heat capacity of 23.5 J/(K·mol of atoms). The lowest gap in the spectrum runs from 161 to 185 cm⁻¹.", "The dispersion's lines are in the reciprocal axes of the conventional cell, and run from Γ up to the wave that doubles the primitive cell. A point with * is interpolated, which is least sure for the lowest branches, and can make a real mode imaginary. At ζ = 0 the longitudinal modes have their shift for that direction. Here the interpolation may well make the lowest modes too soft."]}, "run_times": {"this_property": ["Our DFT code, r²SCAN+rVV10 single point, 2 runs (11 atoms): 25 s (90 k-points) and 26 s (96 k-points) on 4 vCPUs (AMD EPYC).", "Our DFT code, r²SCAN+rVV10 single point, 107 runs: from 10 s (11 atoms, 96 k-points) to 52 s (33 atoms, 30 k-points) on 16 vCPUs (AMD EPYC), summing to 47 min.", "Our DFT code, r²SCAN DFPT permittivity and Born charges with their ground state (11 atoms, 60 k-points, 96-point k-mesh for the field's response in a reduced basis, 1,280-point k-mesh for the sum of the electric susceptibility): 3.3 min on 16 vCPUs (AMD EPYC).", "phonopy, phonon spectrum and thermal properties from given force constants (11 atoms): 3 s on 4 vCPUs (AMD EPYC).", "phonopy, phonon density of states from given force constants (11 atoms): 2 s on 4 vCPUs (AMD EPYC).", "phonopy, phonon dispersion from given force constants (11 atoms): 1 s on 4 vCPUs (AMD EPYC).", "Together these used 13 vCPU-hours."]}}